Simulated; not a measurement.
{"formula": "Y6PtP2S3", "space_group": "C2/m", "property": "electric field gradients and quadrupole couplings", "method": {"name": "r²SCAN", "program": "dft", "known_error": "In our tests on 74 crystals, 83 quadrupole couplings of various elements lay typically 10% from the measured ones, and within 25% four times in five, though small ones can be far off."}, "notes": ["The gradients are for atoms at rest. Vzz is the tensor's principal value of largest size. A coupling is the size of eQVzz/h, for the isotope's tabulated quadrupole moment Q (Stone, IAEA, INDC(NDS)-0833, 2021). A site's number counts its element's sites in the structure's order.", "Spin–orbit coupling is left out, which can move the gradients at and beside Pt. In our tests it moved some heavy elements' by next to nothing, and Bi's in Bi₂Se₃ by over half."], "caution": "Some of these results are doubtful; see the notes after them.", "values": {"sites": {"Y1": {"Vzz_1e21_V_per_m2": -2.11, "asymmetry": 0.05}, "Y2": {"Vzz_1e21_V_per_m2": 0.64, "asymmetry": 0.37}, "Y3": {"Vzz_1e21_V_per_m2": -0.9, "asymmetry": 0.06}, "Pt": {"Vzz_1e21_V_per_m2": null}, "P": {"Vzz_1e21_V_per_m2": 0.65, "asymmetry": 0.35}, "S1": {"Vzz_1e21_V_per_m2": -1.19, "asymmetry": 0.48, "Vzz_axis": "at 48° to its shortest bond (to Y)", "isotope": "33S", "quadrupole_coupling_size_MHz": 2.0, "highest_NQR_line_MHz": 1.04}, "S2": {"Vzz_1e21_V_per_m2": -1.19, "asymmetry": 0.41, "Vzz_axis": "at 40° to its shortest bond (to Y)", "isotope": "33S", "quadrupole_coupling_size_MHz": 1.99, "highest_NQR_line_MHz": 1.02}}}, "structure": {"cell": {"a": 17.443, "b": 3.955, "c": 8.012, "beta": 103.43}, "sites": [["Y", "4i", 0.1672, 0, 0.0889], ["Y", "4i", 0.1694, 0, 0.5786], ["Y", "4i", 0.4988, 0, 0.752], ["Pt", "2a", 0, 0, 0], ["P", "4i", 0.3332, 0, 0.6652], ["S", "2c", 0, 0, 0.5], ["S", "4i", 0.331, 0, 0.1678]], "relaxed_in": "r²SCAN", "starting_structure": "a calculated one from the Alexandria database"}, "ground_state": {"method": "r²SCAN", "program": "dft", "energy_above_hull_meV_per_atom": 49, "magnetic_order": "none"}, "notes_on_the_results": {"notes": ["In 10²¹ V/m², Vzz comes out as −21.0 (asymmetry 0.33) at Pt. That isn't given as a value, since it's what is left of large parts that cancel, on which our codes have disagreed.", "By Löwdin's projections, S1's p orbital along the axis of Vzz holds 1.59 electrons, and the two across it 1.59 each on average; S2's p orbital along the axis of Vzz holds 1.60 electrons, and the two across it 1.59 each on average. These counts move charge from anions to cations, so they compare only between sites with like neighbours, and to about 0.03 electron. In our tests an imbalance of under 0.2 electron followed the gradient poorly.", "At Y1, Y2, Y3 and P, a coarser mesh of k-points may change the gradient by up to a quarter, or by 0.04 × 10²¹ V/m² where it is small."]}, "run_times": {"this_property": ["r²SCAN single point with electric field gradients, 2 runs (12 atoms): 13 s (405 k-points) and 25 s (756 k-points) on 16 vCPUs (AMD EPYC).", "r²SCAN single point (12 atoms, 405 k-points): 18 s on 16 vCPUs (AMD EPYC).", "Together these used 15 vCPU-minutes."]}}